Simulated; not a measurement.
{"title": "HCl breaking the last Ge–Si back bond of (*Si)GeCl₃, on Si₀.₅Ge₀.₅(100)-(2×1), with one Cl on each dimer atom (after 2 Cl₂), at site 2", "sort": "cleavage of the last back bond", "process": "chemical etching, by neutral molecules or atoms in a vacuum, with no ions, light or solvent", "equation": "(*Si)GeCl₃ + HCl(g) → *SiH + GeCl₄(g)", "notation": "A star marks an atom that is bound to the rest of the solid, a dot a dangling bond, and (g) one molecule or atom in the gas.", "surface": "Si₀.₅Ge₀.₅(100)-(2×1), with one Cl on each dimer atom. The surface had already been through (*Si)₂(*SiCl)GeCl + Cl₂(g) → (*Si)₂GeCl₂ + *SiCl₂. Then came (*Si)₂GeCl₂ + Cl₂(g) → (*Si)GeCl₃ + *SiCl. Each earlier step gave the lowest such product that a search found, whatever its barrier.", "molecules": ["HCl, hydrogen chloride"], "series": [{"series": "A molecule breaks one of a surface atom's bonds (the proton's relay: none; the surface: Si₀.₅Ge₀.₅(100)-(2×1), with one Cl on each dimer atom; the site: 2; the bond: to *Si (a back bond); the atom's end groups: Cl₃; the atom's bonds to the solid: 1; the earlier steps: 2 × Cl₂)", "what_changes": "the etchant", "here": "HCl"}, {"series": "A molecule breaks one of a surface atom's bonds (the etchant: HCl; the proton's relay: none; the atom's end groups: Cl₃; the atom's bonds to the solid: 1; the earlier steps: 2 × Cl₂; the kind of bond: one to the solid)", "what_changes": "the surface and its site", "here": "Si₀.₅Ge₀.₅(100)-(2×1), with one Cl on each dimer atom; site 2; (*Si)GeCl₃; bond to *Si (a back bond)"}, {"series": "A molecule breaks one of a surface atom's bonds (the etchant: HCl; the proton's relay: none; the surface: Si₀.₅Ge₀.₅(100)-(2×1), with one Cl on each dimer atom; the site: 2; the atom's end groups at first: Cl; the kind of bond: one to the solid; the earlier steps' gas: Cl₂)", "what_changes": "the number of earlier steps on that atom, and where an atom has unlike bonds the one that breaks", "here": "2, (*Si)GeCl₃, bond to *Si (a back bond)"}, {"series": "A molecule breaks one of a surface atom's bonds (the etchant: HX; the proton's relay: none; the surface: Si₀.₅Ge₀.₅(100)-(2×1), with one X on each dimer atom; the site: atom 50, (*Si)GeX₃; the bond: to *Si (a back bond); the atom's end groups: X₃; the atom's bonds to the solid: 1; the earlier steps: 2 × X₂)", "what_changes": "the halogen X", "here": "Cl"}], "method": {"slab": "The slab was cut from the bulk crystal, with 7 atomic layers and an H-capped back. The lowest 2 layers and their H are held. For this record DFT relaxed all but the 32 held atoms of the slab's 84 (Ge₂₈Si₂₈H₁₆Cl₁₂), in a periodic cell of 11.07 by 11.07 Å at 90° (1.22 nm²) that is 30 Å high.", "dft": "Plane-wave PAW DFT, with a cutoff of 510 eV (around which the plane waves fade out), a 2×2 mesh of k-points shifted from Γ by 0.5 and 0.5 of a step, Gaussian smearing of 0.01 eV and a dipole correction. Each gas is one molecule in a box, at the same cutoff. Structures were converged on r²SCAN+rVV10's own forces, to 0.03 eV/Å unless a doubt says otherwise, by our optimiser, in which a learned potential only chooses the next point. Each energy is then a single point with a search for lower electronic states, magnetic ones included. The values in HSE06-D3(BJ), rev-vdW-DF2 and RPBE are such single points on r²SCAN+rVV10's structures, and not those methods' own minima or saddles. RPBE has no dispersion term, so can put a state that dispersion binds, as it does a large adsorbed molecule, far too high.", "search": "Paths were searched with the potential PET-MAD (PET-MAD-S 1.6, learned from r²SCAN without spin), with D3(BJ) added. From 1 choice of reacting atoms it relaxed 126 poses with the bonds half made, tried to climb from 22 of them to saddles, and drove the bonds from 26 other starts, and found 3 paths, repeats included. One of the lowest paths was then tried in DFT. Each saddle has a negative curvature in DFT, and was followed down on both sides. A lower path, or another reaction altogether, may exist. Any barrier between the gas and the path's start wasn't searched for in DFT. Beside those counts, a second search from 30 new starts, with another learned potential, offered DFT no further path. The lowest product was also sought by a second search, from new starts.", "clusters": "A value “on a cluster” is the slab's in HSE06-D3(BJ), plus the named method's less HSE06-D3(BJ)'s on H10Cl4Ge3Si2, which is cut from each structure around the reacting atoms, with H on its 9 cut bonds. A gas is its own cluster. Those runs are the DFT code's, all-electron and scalar-relativistic, with the functionals in x2c-TZVPPall with added diffuse functions, and with no counterpoise correction. CCSD(T) is on restricted Hartree–Fock orbitals, with a frozen core and frozen natural orbitals, in x2c-TZVPPall, and MP2 adds the step to x2c-QZVPPall with diffuse functions, without extrapolating. Whatever the cluster leaves out, such as most of a molecule's binding by dispersion, stays the hybrid's. As a test of the cut, the change from r²SCAN+rVV10 to HSE06-D3(BJ) in the reaction energy differs by 0.12 eV between cluster and slab, or 7% of that value.", "zero_point_terms": "They are harmonic, from the vibrations of 10 atoms at and around the reacting bonds, with all the others held.", "warnings": "The optimiser's points go through the program's interface for dynamics, which can warn of a trajectory's energy whenever the search jumps to an unrelated structure. A real change of electronic state at a given structure shows against its single point, and is then listed as a doubt."}, "known_errors": ["Where 17 saddles from the same search were set against experiments, mostly for small molecules on silicon and metals, r²SCAN+rVV10's energy from the gas was off by 0.38 eV on average (70% of their mean size), and too low in 16. Against seven measured activation energies of eliminations from silanes, halodisilanes and germanes in the gas, r²SCAN+rVV10 with zero-point terms was off by 0.18 eV on average (8%), and missed our mark on the changes between like reactions (0.28 eV off, or about 100% of their mean size). On those molecules ωB97M-V (7%) and CCSD(T) (5%) met our marks. The highest step of one atom's removal didn't predict the measured activation energies of eight whole etches of Si and SiO₂, and missed our mark. Three of those, all by halogens or their atoms, had a stage for which no path to a stable product was found, and the other five were off by 0.8 eV on average (about 80%).", "In a random 44 steps with a whole barrier, a harder search from another seed moved that by a mean 0.04 eV (3%), and lowered no highest saddle by over 0.05 eV, but in two it found only a barrier 0.3 or 0.5 eV (5 or 48%) higher. Of eight with a partial or stray path, it lowered one by 1.05 eV (75% of those barriers' mean). Of 11 with no barrier, it gave a saddle in one. ", "Energies are electronic ones, extrapolated to no smearing, with no zero-point, thermal or entropy terms and no spin–orbit coupling. They hold for this slab and coverage, and the slab's size wasn't varied for this case.", "A surface that earlier steps prepared may not be in its lowest form. ", "The earlier steps leave the group in a pit, where its neighbours' new atoms can press on it, and its leaving relieves that strain. "], "doubts": ["The alloy is one random arrangement, with each layer half Ge and every dimer Si–Ge, whereas Ge gathers at a real face.", "Some of these results are doubtful; see the notes after them."], "reacting_bonds": {"mechanism_searched": "The reacting Ge atom gains Cl, and the Si atom from which it parts gains H.", "site_and_mechanism": "directly", "bonds_to_form": ["Ge50–Cl85", "Si47–H86"], "bonds_to_break": ["Cl85–H86", "Ge50–Si47"]}, "outcome": "One saddle was found on the path.", "values": [{"quantity": "barrier, for a later part of the step", "definition": "The energy of the saddle less that of the adsorbed complex. The path itself starts 0.18 eV above the latter, and no barrier between those two was calculated.", "eV": {"r²SCAN+rVV10": 0.6, "CCSD(T) on a cluster": null, "HSE06-D3(BJ)": 0.76, "rev-vdW-DF2": 0.53, "RPBE": -0.6, "ωB97M-V on a cluster": null}, "agreement": "The slab's 3 methods with dispersion span 0.23 eV, or 38% of r²SCAN+rVV10's value. RPBE, without dispersion, has the opposite sign to r²SCAN+rVV10.", "zero_point_term_to_add_eV": {"r²SCAN+rVV10": -0.06}}, {"quantity": "saddle's energy from the gas, for a later part of the step", "definition": "The energy of the saddle less that of the reactants apart. It's negative where the saddle lies below the gas's level.", "eV": {"r²SCAN+rVV10": 0.4, "CCSD(T) on a cluster": null, "HSE06-D3(BJ)": 0.54, "rev-vdW-DF2": 0.33, "RPBE": -0.55, "ωB97M-V on a cluster": null}, "agreement": "The slab's 3 methods with dispersion agree on the sign, and span 0.21 eV, or 53% of r²SCAN+rVV10's value. RPBE, without dispersion, has the opposite sign to r²SCAN+rVV10.", "zero_point_term_to_add_eV": {"r²SCAN+rVV10": -0.03}}, {"quantity": "reverse barrier, for a part of the step", "definition": "The energy of the saddle less that of the path's end.", "eV": {"r²SCAN+rVV10": 2.58, "CCSD(T) on a cluster": null, "HSE06-D3(BJ)": 2.61, "rev-vdW-DF2": 2.3, "RPBE": 2.47, "ωB97M-V on a cluster": null}, "agreement": "The slab's 3 methods with dispersion span 0.31 eV, or 12% of r²SCAN+rVV10's value.", "zero_point_term_to_add_eV": {"r²SCAN+rVV10": -0.09}}, {"quantity": "largest rise, for a part of the step", "definition": "Each method's own largest rise from one state to a later one, between the reactants and the products, among the states that it calculated. In r²SCAN+rVV10 it's from the adsorbed complex to the saddle.", "eV": {"r²SCAN+rVV10": 0.6, "CCSD(T) on a cluster": null, "HSE06-D3(BJ)": 0.76, "rev-vdW-DF2": 0.53, "RPBE": 0.04, "ωB97M-V on a cluster": null}, "agreement": "The slab's 3 methods with dispersion span 0.23 eV, or 38% of r²SCAN+rVV10's value.", "zero_point_term_to_add_eV": {"r²SCAN+rVV10": -0.06}}, {"quantity": "adsorption energy", "definition": "The energy of the adsorbed complex less that of the reactants apart. It's negative where the gas binds, before it reacts. Only places near the reacting sites were searched.", "eV": {"r²SCAN+rVV10": -0.21, "CCSD(T) on a cluster": -0.2, "HSE06-D3(BJ)": -0.22, "rev-vdW-DF2": -0.2, "RPBE": 0.04, "ωB97M-V on a cluster": -0.2}, "agreement": "The slab's 3 methods with dispersion agree on the sign, and span 0.02 eV, or 10% of r²SCAN+rVV10's value. RPBE, without dispersion, has the opposite sign to r²SCAN+rVV10.", "zero_point_term_to_add_eV": {"r²SCAN+rVV10": 0.03}}, {"quantity": "reaction energy", "definition": "The energy of the products apart less that of the reactants apart. It's negative where the step releases energy. The surface after was relaxed from this path's end, and may not be in its lowest form.", "eV": {"r²SCAN+rVV10": -1.87, "CCSD(T) on a cluster": -1.83, "HSE06-D3(BJ)": -1.67, "rev-vdW-DF2": -1.68, "RPBE": -3.26, "ωB97M-V on a cluster": -1.83}, "agreement": "The slab's 3 methods with dispersion agree on the sign, and span 0.20 eV, or 11% of r²SCAN+rVV10's value. RPBE, without dispersion, has the same sign as r²SCAN+rVV10.", "zero_point_term_to_add_eV": {"r²SCAN+rVV10": 0.05}}, {"quantity": "reaction energy before anything leaves", "definition": "The energy of the path's end less that of the reactants apart.", "eV": {"r²SCAN+rVV10": -2.19, "CCSD(T) on a cluster": -2.21, "HSE06-D3(BJ)": -2.07, "rev-vdW-DF2": -1.96, "RPBE": -3.03, "ωB97M-V on a cluster": -2.21}, "agreement": "The slab's 3 methods with dispersion agree on the sign, and span 0.23 eV, or 11% of r²SCAN+rVV10's value. RPBE, without dispersion, has the same sign as r²SCAN+rVV10.", "zero_point_term_to_add_eV": {"r²SCAN+rVV10": 0.06}}, {"quantity": "desorption energy of what leaves", "definition": "The energy of the products apart less that of the path's end. It includes the surface's relaxation afterwards, and no barrier to it was searched for.", "eV": {"r²SCAN+rVV10": 0.32, "CCSD(T) on a cluster": 0.38, "HSE06-D3(BJ)": 0.4, "rev-vdW-DF2": 0.29, "RPBE": -0.23, "ωB97M-V on a cluster": 0.38}, "agreement": "The slab's 3 methods with dispersion agree on the sign, and span 0.11 eV, or 34% of r²SCAN+rVV10's value. RPBE, without dispersion, has the opposite sign to r²SCAN+rVV10.", "zero_point_term_to_add_eV": {"r²SCAN+rVV10": -0.01}}], "notes": ["A separate search over sites and conformers found no product of this equation alone that lies more than 0.05 eV below this path's.", "No rate is given, since the barrier or the vibrations that were calculated don't support one.", "CCSD(T) on a cluster gave no energy for the saddle. A closed shell or a doublet on the cluster can't stand for the slab's spin.", "ωB97M-V on a cluster gave no energy for the saddle. A closed shell or a doublet on the cluster can't stand for the slab's spin."], "states": {"about": "All of these are r²SCAN+rVV10's, unless a key names another method. An atom's number is its place in the cell, and a bonded neighbour is any atom within about 1.3 times the sum of the covalent radii, which at a saddle can be a mere contact. Energies count from the surface before the step, with any arriving gas far away. An imaginary wavenumber is from DFT's curvature along a direction that the optimiser's model gave, so its size is a lower limit. Stiff vibrations are the harmonic ones above 1300 cm⁻¹, of the atoms around the reacting bonds alone. Bader's charges are left out where their basins were doubtful, and on a slab with covalent bonds between like atoms, where their signs can mislead. Löwdin's are on another scale, and are too positive by the electrons that their orbitals miss, as their mean shows. Atoms' moments are Hirshfeld's. A slab's gap and edges are those of the whole thin slab at its k-points, surface states and underside included, so they aren't the material's own. Those points omit Γ, so they can overstate even the slab's gap, and serve only to compare states. Where a molecule has no bound empty level, its LUMO is a state of its box. The dipole is the whole cell's, and is positive where its positive end is on top.", "in_order": [{"state": "the surface before the step", "is": "a minimum", "lengths_Å": {"Ge50–Si47": 2.52}, "bonded_neighbours_Å": {"Si47": "Si55 2.37, Ge38 2.46, Ge39 2.48, Ge50 2.52", "Ge50": "Cl83 2.17, Cl81 2.17, Cl74 2.17, Si47 2.52"}, "loewdin_charges_e": {"Si47": 0.11, "Ge50": 0.7, "mean of all atoms": 0.04}, "gap_eV": {"r²SCAN+rVV10": 1.56, "HSE06-D3(BJ)": 1.98}, "band_edges_from_the_vacuum_eV": {"r²SCAN+rVV10": {"highest_filled": -6.51, "lowest_empty": -4.95}, "HSE06-D3(BJ)": {"highest_filled": -6.79, "lowest_empty": -4.81}}, "dipole_e_Å": -1.03}, {"state": "the arriving gas", "is": "a molecule of HCl", "lengths_Å": {"Cl85–H86": 1.28}, "stiff_vibrations_per_cm": [2972], "bonded_neighbours_Å": {"Cl85": "H86 1.28", "H86": "Cl85 1.28"}, "loewdin_charges_e": {"Cl85": -0.19, "H86": 0.28, "mean of all atoms": 0.05}, "homo_lumo_gap_eV": {"r²SCAN+rVV10": 7.77, "HSE06-D3(BJ)": 8.29}}, {"state": "the adsorbed complex", "is": "a minimum off the path, the lowest that was found with the gas whole, which may lie at another site", "energy_eV": -0.21, "lengths_Å": {"Cl85–H86": 1.29, "H86–Cl83": 2.49, "Cl85–Cl82": 3.75}, "stiff_vibrations_per_cm": [2852], "bonded_neighbours_Å": {"Cl82": "Si53 2.07", "Cl83": "Ge50 2.19", "Cl85": "H86 1.29", "H86": "Cl85 1.29"}, "loewdin_charges_e": {"Cl82": -0.16, "Cl83": -0.21, "Cl85": -0.21, "H86": 0.25, "mean of all atoms": 0.04}, "gap_eV": {"r²SCAN+rVV10": 1.55, "HSE06-D3(BJ)": 1.97}, "dipole_e_Å": -1.18}, {"state": "the path's start", "is": "a minimum", "energy_eV": -0.03, "lengths_Å": {"Ge50–Cl85": 3.74, "Si47–H86": 4.18, "Cl85–H86": 1.29, "Ge50–Si47": 7.74}}, {"state": "the saddle", "is": "a saddle", "energy_eV": 0.4, "lengths_Å": {"Ge50–Cl85": 2.84, "Si47–H86": 2.32, "Cl85–H86": 1.36, "Ge50–Si47": 6.47}, "angles_deg": {"H86–Cl85–Ge50": 168, "Si47–Ge50–Cl85": 8, "Cl85–H86–Si47": 174, "Ge50–Si47–H86": 7}, "imaginary_wavenumber_per_cm": 44, "stiff_vibrations_per_cm": [1871], "bonded_neighbours_Å": {"Si47": "Si55 2.34, Ge38 2.40, Ge39 2.40", "Ge50": "Cl81 2.15, Cl74 2.15, Cl83 2.16", "Cl85": "H86 1.36", "H86": "Cl85 1.36"}, "loewdin_charges_e": {"Si47": 0.06, "Ge50": 0.79, "Cl85": -0.16, "H86": 0.17, "mean of all atoms": 0.04}, "moments_muB": {"cell": 0.0, "Si47": -0.4, "Ge50": 0.37, "Cl81": 0.13, "Cl74": 0.13}, "gap_eV": {"r²SCAN+rVV10": 0.92, "HSE06-D3(BJ)": 1.24}, "dipole_e_Å": -1.14}, {"state": "the path's end", "is": "a minimum", "energy_eV": -2.19, "lengths_Å": {"Ge50–Cl85": 2.12, "Si47–H86": 1.47, "Cl85–H86": 3.94, "Ge50–Si47": 6.88}, "stiff_vibrations_per_cm": [2295], "bonded_neighbours_Å": {"Si47": "H86 1.47, Si55 2.32, Ge38 2.36, Ge39 2.38", "Ge50": "Cl81 2.11, Cl83 2.11, Cl74 2.11, Cl85 2.12", "Cl85": "Ge50 2.12", "H86": "Si47 1.47"}, "loewdin_charges_e": {"Si47": 0.17, "Ge50": 1.04, "Cl85": -0.2, "H86": -0.04, "mean of all atoms": 0.04}, "gap_eV": {"r²SCAN+rVV10": 1.58, "HSE06-D3(BJ)": 2.0}, "dipole_e_Å": -0.84}, {"state": "the surface after the step", "is": "a minimum", "lengths_Å": {"Si47–H86": 1.47}, "stiff_vibrations_per_cm": [2301], "bonded_neighbours_Å": {"Si47": "H86 1.47, Si55 2.32, Ge38 2.36, Ge39 2.38", "H86": "Si47 1.47"}, "loewdin_charges_e": {"Si47": 0.17, "H86": -0.04, "mean of all atoms": 0.04}, "gap_eV": {"r²SCAN+rVV10": 1.58, "HSE06-D3(BJ)": 2.0}, "band_edges_from_the_vacuum_eV": {"r²SCAN+rVV10": {"highest_filled": -6.27, "lowest_empty": -4.69}, "HSE06-D3(BJ)": {"highest_filled": -6.57, "lowest_empty": -4.56}}, "dipole_e_Å": -0.86}, {"state": "the leaving gas", "is": "a molecule of GeCl₄", "lengths_Å": {"Ge50–Cl85": 2.11}, "bonded_neighbours_Å": {"Ge50": "Cl85 2.11, Cl74 2.11, Cl81 2.11, Cl83 2.12", "Cl85": "Ge50 2.11"}, "loewdin_charges_e": {"Ge50": 1.06, "Cl85": -0.19, "mean of all atoms": 0.06}, "homo_lumo_gap_eV": {"r²SCAN+rVV10": 5.29, "HSE06-D3(BJ)": 6.33}}]}, "structures": {"about": "Positions in Å of the reacting groups and the atoms that hold them, with the vacuum along +z. The minima and saddles are r²SCAN+rVV10's. The slab is periodic in its plane, so two bonded atoms may be printed a cell apart.", "the path's start": "Ge38 11.04 8.30 12.40; Ge39 8.37 11.06 12.58; Si47 9.82 9.69 13.86; Ge50 5.08 7.87 19.71; Si55 11.58 10.60 15.08; Cl74 4.42 9.82 20.35; Cl81 6.71 7.24 20.97; Cl83 3.47 6.47 20.01; Cl85 8.43 9.22 18.73; H86 9.01 10.06 17.94", "the saddle": "Ge38 11.00 8.33 12.49; Ge39 8.39 11.05 12.63; Si47 9.85 9.77 14.03; Ge50 7.32 9.71 19.98; Si55 11.72 10.66 15.11; Cl74 6.49 11.65 20.40; Cl81 8.49 9.06 21.66; Cl83 5.70 8.32 19.68; Cl85 8.76 9.79 17.54; H86 9.22 9.71 16.27", "the path's end": "Ge38 11.07 8.31 12.36; Ge39 8.37 11.05 12.57; Si47 9.85 9.68 13.84; Ge50 7.15 9.24 20.15; Si55 11.59 10.62 15.06; Cl74 6.57 11.21 20.64; Cl81 7.97 8.28 21.84; Cl83 5.46 8.15 19.46; Cl85 8.61 9.32 18.62; H86 9.14 8.77 14.75"}, "notes_on_the_results": {"doubts": ["The layer is crowded, with a Cl of the reacting atom 3.06 Å from another atom's, and the energies include that strain or its relief.", "At the path's start Si47–Ge50 parted already. No saddle was located for that, and one may lie higher.", "One of the potential's lowest adsorbed complexes reacted as DFT relaxed it, by this step or another, so there may be a way with no barrier."]}, "run_times": ["search for the lowest product with the learned potential PET-MAD and D3(BJ), 3 runs (82 to 86 atoms): 158 to 290 s each on 16 vCPUs (AMD EPYC).", "r²SCAN+rVV10 relaxation, with the learned potential PET-MAD choosing the steps, 13 runs (80 to 86 atoms): 36 to 213 s each on 16 vCPUs (AMD EPYC, Intel Xeon).", "r²SCAN+rVV10 single point, with a search for lower electronic states, 19 runs (80 to 86 atoms): 75 to 509 s each on 16 vCPUs (AMD EPYC, Intel Xeon).", "r²SCAN+rVV10 relaxation of a molecule in the DFT code, with the learned potential PET-MAD choosing the steps, 4 runs (2 to 5 atoms): 10 to 17 s each on 8 vCPUs (AMD EPYC).", "r²SCAN+rVV10 single point of a molecule in the DFT code, with a search for lower electronic states, 4 runs (2 to 5 atoms): 13 to 17 s each on 8 vCPUs (AMD EPYC).", "relaxations with the learned potential PET-MAD and D3(BJ) (84 atoms): 115 s on 8 vCPUs (Intel Xeon).", "search for the step's paths with the learned potential PET-MAD and D3(BJ) (86 atoms): 4,561 s on 16 vCPUs (Intel Xeon).", "starts for a second search with the learned potential PET-MAD and D3(BJ) (86 atoms): 152 s on 8 vCPUs (Intel Xeon).", "searches for saddles and their ends with a learned potential, and not DFT (86 atoms): 204 s on one shared H100.", "r²SCAN+rVV10 search for saddles and their ends in the DFT code, with the learned potential PET-MAD choosing the steps, 2 runs (86 atoms): 1,884 to 3,316 s each on 16 vCPUs (AMD EPYC, Intel Xeon).", "first guesses at the step's saddles with the learned potential PET-MAD and D3(BJ) (86 atoms): 194 s on 16 vCPUs (AMD EPYC).", "relaxations with a learned potential, and not DFT (81 atoms): 21 s on one shared H100.", "checks of the proposed structures with the learned potential PET-MAD and D3(BJ) (86 atoms): 32 s on 8 vCPUs (AMD EPYC).", "rev-vdW-DF2 single point of a molecule in the DFT code, with a search for lower electronic states, 2 runs (2 to 5 atoms): 8 to 12 s each on 8 vCPUs (AMD EPYC).", "RPBE single point of a molecule in the DFT code, with a search for lower electronic states, 2 runs (2 to 5 atoms): 5 to 7 s each on 8 vCPUs (AMD EPYC).", "HSE06-D3(BJ) single point of a molecule in the DFT code, with a search for lower electronic states, 2 runs (2 to 5 atoms): 11 to 16 s each on 8 vCPUs (AMD EPYC).", "rev-vdW-DF2 single point, with a search for lower electronic states (84 atoms): 58 s on 16 vCPUs (AMD EPYC).", "RPBE single point, with a search for lower electronic states (84 atoms): 82 s on 16 vCPUs (AMD EPYC).", "HSE06-D3(BJ) single point, with a search for lower electronic states (84 atoms): 1,173 s on 16 vCPUs (Intel Xeon).", "rev-vdW-DF2 single points on 4 structures in the DFT code, with a search for lower electronic states (86 atoms): 1,143 s on 16 vCPUs (Intel Xeon).", "RPBE single points on 4 structures in the DFT code, with a search for lower electronic states (86 atoms): 428 s on 16 vCPUs (Intel Xeon).", "HSE06-D3(BJ) single points on 4 structures in the DFT code, with a search for lower electronic states (86 atoms): 2,035 s on 16 vCPUs (AMD EPYC).", "r²SCAN+rVV10 force constants by finite differences in the DFT code, 5 runs (81 to 86 atoms): 514 to 2,917 s each on 16 vCPUs (AMD EPYC, Intel Xeon).", "r²SCAN+rVV10 force constants by finite differences in the DFT code, 2 runs (2 to 5 atoms): 21 to 77 s each on 8 vCPUs (AMD EPYC).", "single points of a molecule or a capped cluster in HSE06-D3(BJ), ωB97M-V, r²SCAN+rVV10, in a triple-zeta basis, in the DFT code, 6 runs (2 to 19 atoms): 4 to 74 s each on 8 vCPUs (AMD EPYC, Intel Xeon).", "CCSD(T) of a molecule or a capped cluster in a triple-zeta basis, with MP2 in a quadruple-zeta one, in the DFT code, 3 runs (17 to 19 atoms): 103 to 123 s each on 32 vCPUs (AMD EPYC, Intel Xeon).", "CCSD(T) of a molecule or a capped cluster in a triple-zeta basis, with MP2 in a quadruple-zeta one, in the DFT code (2 atoms): 4 s on 8 vCPUs (AMD EPYC).", "CCSD(T) of a molecule or a capped cluster in a triple-zeta basis, with MP2 in a quadruple-zeta one, in the DFT code, 2 runs (5 to 14 atoms): 26 s each on 16 vCPUs (AMD EPYC)."]}